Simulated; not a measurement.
{"formula": "Eu2InSbO7", "space_group": "Imma", "property": "refractive index and optical absorption", "method": {"name": "r²SCAN by independent particles, moved to HSE06's gap, without excitons, local fields, phonons or spin–orbit coupling", "program": "dft", "known_error": "We have no test on magnets, and in our tests on 54 other crystals with direct gaps over 1.2 eV, it missed the refractive index measured below the gap by 3% on average."}, "notes": ["Spin–orbit coupling, which is left out, splits a partly filled f shell, and may change the gap and this spectrum markedly.", "The onsets share the error of HSE06's gap. We have no test on trivalent europium, whose empty 4f level may set the gap, and in our tests on three chalcogenides of divalent europium, whose gaps start from 4f levels, HSE06 was 1 to 1.5 eV narrower than the measured gap.", "The remaining notes are on the crystal's structure and ground state.", "r²SCAN puts Eu's filled 4f levels too high, which narrows the gap of a compound of divalent Eu or closes it, and its volume can be 5% too small. It also binds trivalent Eu too weakly, by about 0.6 eV for each Eu atom beyond its usual error, in our test against measurement.", "Beside the open 4f shell of trivalent Ce, Eu or Yb, the gap in r²SCAN usually opens at the 4f levels, and was 4 to 8 times too narrow in our tests on five oxides.", "r²SCAN can choose the wrong magnetic order, or give one to a crystal that really has none."], "caution": "Some of these results are doubtful; see the notes after them.", "values": {"refractive_index_at_long_wavelengths": 2.0, "electronic_permittivity": 4.01, "refractive_index_at_589_nm": 2.08, "refractive_index_at_589_nm_by_polarisation": {"along a": 2.08, "along b": 2.07, "along c": 2.08}, "birefringence_at_long_wavelengths": 0.01, "birefringence_at_589_nm": 0.018, "abbe_number": null, "onset_of_direct_absorption_at_1_per_μm_eV": 2.8, "onset_above_band_gap_eV": 0.18, "onset_of_direct_absorption_at_10_per_μm_eV": 3.13, "direct_absorption_at_589_nm_per_μm": 0, "efficiency_of_an_ideal_solar_cell_0.5_μm_thick_by_direct_absorption_percent": 6.6}, "structure": {"cell": {"a": 7.361, "b": 7.543, "c": 10.523}, "sites": [["Eu", "4a", 0, 0, 0], ["Eu", "4c", 0.25, 0.25, 0.25], ["In", "4d", 0.25, 0.25, 0.75], ["Sb", "4b", 0, 0, 0.5], ["O", "4e", 0, 0.25, 0.1292], ["O", "4e", 0, 0.25, 0.4349], ["O", "4e", 0, 0.25, 0.8539], ["O", "16j", 0.1982, 0.0271, 0.6246]], "relaxed_in": "r²SCAN", "starting_structure": "a guess, made by putting other elements into another crystal's structure, and relaxing or resizing it with learned potentials"}, "ground_state": {"method": "r²SCAN", "program": "dft", "energy_above_hull_meV_per_atom": 0, "magnetic_order": "ferromagnetic"}, "notes_on_the_results": {"notes": ["Every transition is moved up by 2.34 eV, which makes the least direct gap 2.62 eV, as in HSE06. That is also its band gap.", "The transition across r²SCAN's least direct gap, at Γ, is forbidden or nearly so: its Kane energy 2|p|²/m is under 0.01 eV. No transition at that point up to 3.0 eV higher has a mean Kane energy of 1 eV.", "The polarisations' onsets lie close together: their spread, from where one reaches 1 per μm to where all do, is 0.04 eV.", "Up to 10 eV, the mean ε₂, smoothed by 0.1 eV, has peaks of 1.5 at 3.2 eV and 1.8 at 4.3 eV.", "The mean index rises by 0.0844 from 656 to 486 nm, for an Abbe number of 12.8, which doesn't count, since the crystal absorbs at or near those wavelengths.", "Sunlight (AM1.5G) offers 4.8 mA/cm² above the band gap of 2.62 eV, of which a film 500 nm thick on a mirror, with no reflection at its front, absorbs 3.1. With only the radiative loss of a perfect absorber with that gap, a film's efficiency would be 6.6%. That is as uncertain as the absorption near the edge.", "The shift exceeds the gap that it corrects, so the strength of the absorption near the edge is uncertain. Where that absorption is strong, the index is uncertain too, even at long wavelengths. In a magnet one shift for all transitions is crude, and those within an ion's own shell, which colour many such crystals, are missing. If p, d or f levels of Sb form a band edge, spin–orbit coupling mixes them, which can brighten a weak or forbidden transition, though not one that parity forbids. r²SCAN misplaces the f levels of Eu, so the transitions from or to them are unreliable.", "The remaining notes are on the crystal's structure and ground state.", "Its Eu has a moment of about 6 μB, which marks it as trivalent, or nearly so. The real trivalent ion has no moment in its ground state, since its orbital moment, which is left out here, cancels its spin. r²SCAN also puts its one empty majority-spin 4f level at or just above the Fermi level, which closes any real gap or makes it far too narrow."]}, "run_times": {"this_property": ["HSE06 single point with band energies (22 atoms, 3×3×3 k-mesh, bands at 5 k-points, spin-polarised): 43 s on 16 vCPUs (AMD EPYC).", "r²SCAN single point with independent-particle optics (22 atoms, 128 k-points, 228 bands, k·p interpolation between the k-points, spin-polarised): 50 s on 16 vCPUs (AMD EPYC).", "r²SCAN single point with independent-particle optics (22 atoms, 128 k-points, 1 k-point for the optics, 74 empty bands, spin-polarised): 72 s on 16 vCPUs (AMD EPYC).", "Together these used 44 vCPU-minutes."]}}